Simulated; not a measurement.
{"formula": "Pt9Sn2Sb", "space_group": "P4/mmm", "property": "Mössbauer parameters", "of": {"nucleus": "121Sb"}, "method": {"name": "r²SCAN", "program": "dft", "known_error": "In our tests its isomer shifts missed 16 measured ones by 0.5 mm/s on average, and its quadrupole couplings missed 83 measured ones of various elements, three of them Sb's, by 10% in the median."}, "notes": ["The parameters are for atoms at rest. Velocities are for the γ ray of 37.13 keV. The coupling is eQVzz, for the ground level's tabulated quadrupole moment Q of −543 mb (Stone, IAEA, INDC(NDS)-0833, 2021).", "The isomer shift is against InSb, from the density at the nucleus by a straight line that is fitted to the measured shifts of 16 sites. In our tests that line put InSb itself at +0.47 mm/s, and not at zero. How well it ranks similar crystals hasn't been tested.", "Spin–orbit coupling is left out, which can move the gradients at and beside Pt, Sn and Sb. In our tests it moved some heavy elements' by next to nothing, and Bi's in Bi₂Se₃ by over half."], "caution": "Some of these results are doubtful; see the notes after them.", "structure": {"cell": {"a": 4.037, "c": 12.087}, "sites": [["Pt", "1a", 0, 0, 0], ["Pt", "2e", 0, 0.5, 0.5], ["Pt", "2g", 0, 0, 0.3329], ["Pt", "4i", 0, 0.5, 0.1674], ["Sn", "2h", 0.5, 0.5, 0.3355], ["Sb", "1c", 0.5, 0.5, 0]], "relaxed_in": "r²SCAN", "starting_structure": "a calculated one from the Alexandria database"}, "values": {"sites": {"Sb": {"isomer_shift_mm_per_s": 0.89, "quadrupole_coupling_mm_per_s": -0.64, "Vzz_1e21_V_per_m2": 1.47, "asymmetry": 0, "Vzz_axis": "along c"}}}, "ground_state": {"method": "r²SCAN", "program": "dft", "energy_above_hull_meV_per_atom": 51, "magnetic_order": "none"}, "notes_on_the_results": {"notes": ["At Sb, a coarser mesh of k-points changes the quadrupole coupling by 0.08 mm/s.", "By Löwdin's projections, Sb's valence shell holds 1.66 s and 3.07 p electrons, of which the p orbital along the axis of Vzz holds 1.01 electrons, and the two across it 1.03 each on average. These counts move charge from anions to cations, so they compare only between sites with like neighbours, and to about 0.03 electron. In our tests an imbalance of under 0.2 electron followed the gradient poorly. In a few test crystals an s electron was worth about −19 mm/s of shift, and a p electron +1."]}, "run_times": {"this_property": ["r²SCAN single point with electric field gradients (12 atoms, 968 k-points): 11 s on 16 vCPUs (AMD EPYC).", "r²SCAN single point with electric field gradients (12 atoms, 432 k-points): 25 s on 4 vCPUs (AMD EPYC).", "r²SCAN single point (12 atoms, 432 k-points): 29 s on 4 vCPUs (AMD EPYC).", "Together these used 6.5 vCPU-minutes."]}}